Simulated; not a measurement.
{"formula": "La3Pt4Zn4", "space_group": "Immm", "property": "core-level shift in X-ray photoemission", "of": {"line": "La 3d", "reference": "fcc lanthanum, in space group 225"}, "method": {"name": "r²SCAN without spin–orbit coupling, with a core electron lifted to the Fermi level on one atom in a supercell of 88 atoms, and the valence electrons relaxed (ΔSCF). Our own script subtracts the reference crystal's result", "program": "VASP 6.6.1", "known_error": "We have set no line of La against a measurement, and it may miss by more than other elements' did. In our tests on 43 lines of metals it missed the measured shifts by 0.3 eV on average, and Pd's and Pt's in intermetallics were about 0.6 too high."}, "notes": ["A real line of La is often split, since a hole can change the filling of the f shell or couple to it, and this gives only one energy for it. The shell needn't screen the hole here as it does in the reference, which can itself shift the line by 1 eV or more. In our tests, a second code's shift was 0.7 eV lower than VASP's for La in LaN, and 1.2 for Ce in CeO₂.", "The sites of La are numbered as the structure lists them, and a value without a site is the mean over its atoms.", "A positive shift is a higher binding energy than the reference's. The initial-state part is from the level's depth in the ground state, and the screening part is positive where the hole is screened less well than in the reference. Satellites, vibrations and surfaces are left out.", "The level's depth is from the crystal's own cell, and the screening part from two runs of the supercell with the same settings, with the hole and without. There the hole's atom is a species of its own, and the others may have softer PAW files.", "The reference was calculated at its structure as relaxed in r²SCAN."], "structure": {"cell": {"a": 4.139, "b": 7.504, "c": 14.458}, "sites": [["La", "2a", 0, 0, 0], ["La", "4j", 0.5, 0, 0.3727], ["Pt", "4h", 0, 0.2034, 0.5], ["Pt", "4i", 0, 0, 0.2182], ["Zn", "8l", 0, 0.3078, 0.326]], "relaxed_in": "r²SCAN", "starting_structure": "a calculated one from the Materials Project"}, "values": {"binding_energy_shift_eV": 0.23, "initial_state_part_eV": -0.39, "screening_part_eV": 0.62, "binding_energy_shift_by_site_eV": {"La1": 0.28, "La2": 0.21}, "initial_state_part_by_site_eV": {"La1": -0.25, "La2": -0.46}, "screening_part_by_site_eV": {"La1": 0.53, "La2": 0.67}, "counted_from": "the Fermi level", "reference_counted_from": "the Fermi level"}, "ground_state": {"method": "r²SCAN", "program": "our DFT code", "energy_above_hull_meV_per_atom": 0, "magnetic_order": "none"}, "notes_on_the_results": {"notes": ["Only the shift is given, since we have no measured line of the reference to set a scale."]}, "run_times": {"this_property": ["VASP, r²SCAN ground state with its core levels, 2 runs: 25 s (1 atom, 18×18×18 k-mesh) and 9.0 min (11 atoms, 432 k-points) on 16 vCPUs (AMD EPYC).", "VASP, r²SCAN ΔSCF core-level binding energy from a ground state and a core-hole run, 3 runs: from 32 min (27 atoms, 3×3×3 k-mesh) to 11 h (88 atoms, 16 k-points) on 16 vCPUs, summing to 20 h.", "Together these used 316 vCPU-hours.", "Its runs, timed or not, include those on its reference."]}}